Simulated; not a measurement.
{"material": "amorphous Al₀.₅Y₀.₅O₁.₂₉N₀.₁₄ on Ge", "family": "amorphous insulators on silicon, germanium and other cubic channels", "design": {"channel": "Ge", "host": "Al", "guest": "Y", "share": 0.5, "nitrogen": 0.1}, "what": "one periodic stack of amorphous Al₀.₅Y₀.₅O₁.₂₉N₀.₁₄ and Ge(001), with two interfaces", "formula": "Al28Y28Ge88N10O85", "method": "A stack is periodic, with two abrupt interfaces on Ge(001), and has no native oxide, interlayer, hydrogen or fixed charge. The insulator has just enough extra anions to take the electrons of the faces' cut bonds. The insulator was melted and quenched between the faces by the learned potential PET-MAD, with every mass set to 25 u, under restraints that keep the channel whole, its back bonds free of anions, the anions apart and the film unpolarised. Then r²SCAN relaxed it for up to about eight steps at one k-point, with the channel's inner planes held, and lined up the two sides by the potentials at their atoms. The insulator's edges are medians over 6 cells of the glass alone, which PET-MAD quenched and r²SCAN relaxed. They are from PBE0 with 1/ε∞ of exact exchange, in one snapshot of PET-MAD's zero-point and 300 K vibrations. The channel's edges are HSE06's at r²SCAN's lattice, with the valence edge raised as spin–orbit coupling raises r²SCAN's. The code is our DFT code, but for the channel's lattice and spin–orbit shift and the glass's ε∞, which are VASP's.", "check_against_measurements": {"summary": "This method failed its check, against internal photoemission from one group on 12 channels and photoemission from seven groups on silicon. Between channels, a change in the insulator's conduction edge over the channel's valence edge was 0.68 eV off (root mean square), where 0.5 was allowed and predicting no change gives 0.70. A change of insulator was 0.69 eV off for electrons, against 0.64, and 0.87 for holes, against 0.92. Without silica, both were about twice as far off as predicting no change. Against internal photoemission, the conduction edges of insulators other than silica lay 0.5 eV too low on silicon, on average, and 0.5 eV too high on germanium. Barriers for holes were 0.7 eV too high on average, and Al₂O₃'s and HfO₂'s on silicon 0.9 to 2.3 eV too high. Nine of the alloy channels weren't compared, SiGe among them. The channel's gap, which the barrier for electrons subtracts, is unchecked, as are the density, the permittivity and the bonds.", "properties": {}}, "caveats": ["The potential feels no long-range field, and it sets where the ions near the interface end up, and so the interface's dipole. Melting eight pairs again in r²SCAN moved their mean barriers by up to 0.7 eV, and the standard errors leave that out.", "A stack has a gap if r²SCAN gives it over 0.3 eV at its one k-point. The others are averaged in, and the mean is unsound if they are the majority.", "By our own rule, a cell is partly crystallised if its cations' strongest Bragg peak is over half a perfect crystal's. Glassy ones have 0.15 to 0.4 of it, and some lie between.", "The hybrid's gaps of these glasses can miss those of real films by about 2 eV either way. Silica's is 9.9 eV against a measured 8.9 (Afanas'ev and Stesmans, 2000)."], "against_photoemission": "This very pair wasn't compared. In the check's Al₂O₃ on Ge, the insulator's conduction edge over the channel's valence edge is 0.58 eV above one group's measured value, and the barrier for holes is 0.48 eV above what follows from that group's gap of the insulator. Nitrogen moves the valence edge, and this design may miss by another amount.", "this_stack": {"electron_barrier_ev": 2.824, "hole_barrier_ev": 2.04, "r2scan_gap_at_one_k_point_ev": 0.783}, "mean_of_all_stacks": {"electron_barrier_ev": 2.642, "hole_barrier_ev": 2.221, "percent_with_a_gap": 60.0}, "partly_crystallised": false, "strongest_bragg_peak_of_the_cations": 0.164, "mean_atom_of_the_channel_faces": {"bonds_to_insulator_anions": 2.0, "bonds_to_insulator_cations": 0.062, "bonds_along_the_face": 0.0, "share_with_under_four_bonds": 0.0}, "largest_force_left_ev_angstrom": 0.096, "quench_ps": 13.8, "structure_from_learned_potential": {"lattice_angstrom": [[11.361, 0.0, 0.0], [0.0, 11.361, 0.0], [0.0, 0.0, 31.916]], "sites_fractional": [["Ge", 0.0242, 0.0445, 0.4511], ["Ge", 0.2182, 0.2526, 0.4412], ["Ge", 0.0216, 0.5345, 0.4405], ["Ge", 0.2367, 0.7657, 0.4406], ["Ge", 0.515, 0.0513, 0.4539], ["Ge", 0.7401, 0.2338, 0.456], ["Ge", 0.5223, 0.5275, 0.4431], ["Ge", 0.7348, 0.7364, 0.4468], ["Ge", 0.1184, 0.3872, 0.3958], ["Ge", 0.3756, 0.1409, 0.4031], ["Ge", 0.1164, 0.9002, 0.4003], ["Ge", 0.3787, 0.6384, 0.401], ["Ge", 0.6398, 0.3779, 0.4052], ["Ge", 0.8723, 0.1316, 0.4048], ["Ge", 0.6184, 0.8899, 0.4085], ["Ge", 0.8744, 0.638, 0.3991], ["Ge", 0.9942, 0.2514, 0.3563], ["Ge", 0.2571, 0.0091, 0.3571], ["Ge", 0.0031, 0.7595, 0.356], ["Ge", 0.2561, 0.5064, 0.356], ["Ge", 0.5066, 0.2579, 0.3584], ["Ge", 0.7509, 0.0009, 0.3597], ["Ge", 0.5063, 0.7615, 0.3579], ["Ge", 0.7545, 0.5026, 0.3569], ["Ge", 0.125, 0.125, 0.3115], ["Ge", 0.375, 0.375, 0.3115], ["Ge", 0.125, 0.625, 0.3115], ["Ge", 0.375, 0.875, 0.3115], ["Ge", 0.625, 0.125, 0.3115], ["Ge", 0.875, 0.375, 0.3115], ["Ge", 0.625, 0.625, 0.3115], ["Ge", 0.875, 0.875, 0.3115], ["Ge", 0.0, 0.0, 0.267], ["Ge", 0.25, 0.25, 0.267], ["Ge", 0.0, 0.5, 0.267], ["Ge", 0.25, 0.75, 0.267], ["Ge", 0.5, 0.0, 0.267], ["Ge", 0.75, 0.25, 0.267], ["Ge", 0.5, 0.5, 0.267], ["Ge", 0.75, 0.75, 0.267], ["Ge", 0.125, 0.375, 0.2225], ["Ge", 0.375, 0.125, 0.2225], ["Ge", 0.125, 0.875, 0.2225], ["Ge", 0.375, 0.625, 0.2225], ["Ge", 0.625, 0.375, 0.2225], ["Ge", 0.875, 0.125, 0.2225], ["Ge", 0.625, 0.875, 0.2225], ["Ge", 0.875, 0.625, 0.2225], ["Ge", 0.0, 0.25, 0.178], ["Ge", 0.25, 0.0, 0.178], ["Ge", 0.0, 0.75, 0.178], ["Ge", 0.25, 0.5, 0.178], ["Ge", 0.5, 0.25, 0.178], ["Ge", 0.75, 0.0, 0.178], ["Ge", 0.5, 0.75, 0.178], ["Ge", 0.75, 0.5, 0.178], ["Ge", 0.125, 0.125, 0.1335], ["Ge", 0.375, 0.375, 0.1335], ["Ge", 0.125, 0.625, 0.1335], ["Ge", 0.375, 0.875, 0.1335], ["Ge", 0.625, 0.125, 0.1335], ["Ge", 0.875, 0.375, 0.1335], ["Ge", 0.625, 0.625, 0.1335], ["Ge", 0.875, 0.875, 0.1335], ["Ge", 0.0032, 0.9964, 0.0884], ["Ge", 0.2596, 0.2405, 0.0904], ["Ge", 0.0022, 0.5, 0.0877], ["Ge", 0.2458, 0.7515, 0.0863], ["Ge", 0.5008, 0.9997, 0.0892], ["Ge", 0.7537, 0.2474, 0.0879], ["Ge", 0.5026, 0.4972, 0.0881], ["Ge", 0.7595, 0.7436, 0.0896], ["Ge", 0.1312, 0.3639, 0.0501], ["Ge", 0.3813, 0.1193, 0.0422], ["Ge", 0.1279, 0.8823, 0.0393], ["Ge", 0.3717, 0.6207, 0.0442], ["Ge", 0.634, 0.3736, 0.0433], ["Ge", 0.8842, 0.1254, 0.0445], ["Ge", 0.6363, 0.8777, 0.0499], ["Ge", 0.881, 0.6241, 0.0407], ["Ge", 0.0267, 0.2352, 0.0021], ["Ge", 0.2385, 0.0245, 0.9937], ["Ge", 0.9811, 0.7746, 0.9946], ["Ge", 0.2725, 0.4597, 0.0048], ["Ge", 0.5037, 0.2539, 0.999], ["Ge", 0.7663, 0.9899, 0.0027], ["Ge", 0.5242, 0.738, 0.0099], ["Ge", 0.7407, 0.5115, 0.9965], ["Y", 0.0259, 0.4569, 0.9224], ["O", 0.691, 0.2879, 0.8836], ["O", 0.9891, 0.5337, 0.628], ["Al", 0.7521, 0.1984, 0.8337], ["Al", 0.6563, 0.9699, 0.8416], ["O", 0.4681, 0.4891, 0.4932], ["Al", 0.9219, 0.409, 0.8179], ["Al", 0.0156, 0.6444, 0.6649], ["N", 0.1507, 0.6813, 0.6929], ["Al", 0.1761, 0.0609, 0.6047], ["O", 0.267, 0.0164, 0.5614], ["Y", 0.0921, 0.3666, 0.6227], ["N", 0.5755, 0.8529, 0.6384], ["O", 0.1761, 0.988, 0.6529], ["Al", 0.6884, 0.9056, 0.6744], ["Y", 0.8513, 0.0882, 0.5547], ["O", 0.7983, 0.7719, 0.4951], ["N", 0.0204, 0.9799, 0.8064], ["Y", 0.1945, 0.2238, 0.5373], ["O", 0.068, 0.4507, 0.8092], ["O", 0.3589, 0.3339, 0.5531], ["O", 0.7055, 0.9715, 0.7249], ["O", 0.8949, 0.2541, 0.8182], ["Al", 0.6708, 0.1473, 0.9145], ["O", 0.4988, 0.2061, 0.6201], ["Y", 0.1137, 0.5566, 0.7526], ["O", 0.125, 0.5923, 0.885], ["N", 0.2912, 0.9678, 0.9451], ["Al", 0.3419, 0.9157, 0.5284], ["Y", 0.4411, 0.6054, 0.7517], ["Y", 0.7545, 0.6683, 0.8244], ["O", 0.3815, 0.3515, 0.9829], ["O", 0.1298, 0.6492, 0.46], ["N", 0.7625, 0.5109, 0.942], ["Al", 0.4933, 0.7822, 0.8215], ["Y", 0.2299, 0.9067, 0.8036], ["O", 0.04, 0.3328, 0.5537], ["O", 0.0213, 0.7359, 0.5336], ["Y", 0.3205, 0.3568, 0.9135], ["O", 0.2515, 0.3535, 0.4834], ["O", 0.634, 0.6243, 0.4683], ["Y", 0.5231, 0.3834, 0.8402], ["Y", 0.3913, 0.8677, 0.6591], ["Y", 0.8963, 0.6476, 0.5817], ["Al", 0.1116, 0.8115, 0.7243], ["Al", 0.2785, 0.6283, 0.6609], ["O", 0.4887, 0.4582, 0.6937], ["O", 0.5831, 0.0483, 0.8832], ["O", 0.9578, 0.2684, 0.658], ["N", 0.266, 0.5891, 0.5374], ["O", 0.434, 0.0183, 0.5014], ["O", 0.7326, 0.059, 0.8052], ["O", 0.1368, 0.3331, 0.8877], ["Y", 0.0332, 0.1309, 0.8497], ["O", 0.8181, 0.4661, 0.5546], ["O", 0.6596, 0.4399, 0.6278], ["O", 0.1825, 0.2319, 0.8155], ["O", 0.4147, 0.6865, 0.6884], ["Al", 0.853, 0.7749, 0.7238], ["Y", 0.8602, 0.9262, 0.9069], ["O", 0.593, 0.2038, 0.7021], ["Al", 0.158, 0.6843, 0.5155], ["Y", 0.6368, 0.8582, 0.5749], ["Al", 0.9754, 0.8275, 0.8064], ["O", 0.9687, 0.8808, 0.7129], ["O", 0.6604, 0.529, 0.8648], ["O", 0.2031, 0.4784, 0.9562], ["Al", 0.3113, 0.1548, 0.8295], ["O", 0.7921, 0.2347, 0.5941], ["Al", 0.464, 0.1685, 0.6726], ["N", 0.4269, 0.0284, 0.6969], ["O", 0.4709, 0.7607, 0.8767], ["O", 0.8483, 0.8846, 0.5672], ["O", 0.7954, 0.0077, 0.6498], ["Y", 0.5463, 0.0516, 0.7529], ["Al", 0.3373, 0.4108, 0.6972], ["Y", 0.6198, 0.5483, 0.5391], ["O", 0.3431, 0.2558, 0.6941], ["O", 0.8648, 0.879, 0.9801], ["O", 0.4815, 0.5768, 0.5868], ["O", 0.3975, 0.2432, 0.8627], ["O", 0.511, 0.4541, 0.7806], ["N", 0.612, 0.1601, 0.4769], ["Y", 0.6262, 0.363, 0.7383], ["O", 0.0905, 0.75, 0.7781], ["Al", 0.9205, 0.3803, 0.5233], ["Al", 0.7288, 0.3698, 0.5863], ["O", 0.4354, 0.5156, 0.9071], ["Y", 0.4641, 0.9276, 0.9158], ["Y", 0.5819, 0.6254, 0.9206], ["O", 0.3075, 0.4565, 0.8429], ["Al", 0.3307, 0.4523, 0.5172], ["O", 0.7227, 0.508, 0.7091], ["O", 0.8226, 0.2293, 0.7265], ["O", 0.0494, 0.15, 0.7302], ["Y", 0.9732, 0.9385, 0.6394], ["Y", 0.4436, 0.3965, 0.6133], ["Al", 0.9688, 0.2704, 0.7123], ["O", 0.2942, 0.7273, 0.6178], ["O", 0.5569, 0.2062, 0.9504], ["O", 0.2015, 0.2123, 0.6061], ["O", 0.6111, 0.6131, 0.9931], ["N", 0.2698, 0.4679, 0.6488], ["O", 0.6385, 0.2675, 0.8025], ["O", 0.7191, 0.8423, 0.8651], ["O", 0.6616, 0.0437, 0.5589], ["O", 0.5874, 0.6905, 0.7941], ["O", 0.0261, 0.0518, 0.587], ["Al", 0.8582, 0.5096, 0.7317], ["Y", 0.307, 0.6342, 0.8678], ["O", 0.2434, 0.8185, 0.496], ["O", 0.962, 0.3182, 0.9633], ["Y", 0.534, 0.1766, 0.5488], ["O", 0.1902, 0.8154, 0.877], ["O", 0.2455, 0.038, 0.8592], ["O", 0.955, 0.7555, 0.6342], ["O", 0.1395, 0.1437, 0.9796], ["O", 0.9637, 0.4865, 0.4873], ["O", 0.531, 0.9272, 0.8114], ["Al", 0.1785, 0.3752, 0.8353], ["O", 0.8443, 0.7892, 0.7786], ["O", 0.836, 0.2595, 0.5015], ["O", 0.435, 0.8082, 0.5519], ["O", 0.5194, 0.7928, 0.9581], ["O", 0.2227, 0.9085, 0.7362], ["Al", 0.3644, 0.6745, 0.5727], ["O", 0.7058, 0.6703, 0.5849], ["O", 0.8081, 0.1012, 0.8798], ["O", 0.3463, 0.0772, 0.7833], ["O", 0.9453, 0.7642, 0.8565], ["O", 0.2834, 0.4887, 0.7418], ["O", 0.838, 0.5098, 0.7873], ["O", 0.7387, 0.7599, 0.6888], ["O", 0.0041, 0.7419, 0.9408], ["O", 0.931, 0.639, 0.715], ["O", 0.6045, 0.3581, 0.5529], ["Al", 0.1858, 0.9581, 0.9022], ["Al", 0.0633, 0.729, 0.8898], ["Y", 0.6202, 0.6177, 0.6557], ["Y", 0.7621, 0.1948, 0.6605], ["Y", 0.8819, 0.049, 0.7554], ["O", 0.0375, 0.999, 0.9036], ["O", 0.9504, 0.9812, 0.4958], ["O", 0.9863, 0.4201, 0.7268], ["O", 0.7235, 0.0321, 0.9515], ["Al", 0.7537, 0.4299, 0.8939], ["N", 0.1312, 0.1467, 0.4718], ["Al", 0.9162, 0.8457, 0.5198], ["O", 0.892, 0.4455, 0.8705], ["O", 0.3509, 0.7332, 0.8045], ["Y", 0.2384, 0.0925, 0.7162]]}, "structure_after_r2scan": {"lattice_angstrom": [[11.361, 0.0, 0.0], [0.0, 11.361, 0.0], [0.0, 0.0, 31.916]], "sites_fractional": [["Ge", 0.0214, 0.0304, 0.4491], ["Ge", 0.2148, 0.2387, 0.4392], ["Ge", 0.0165, 0.5198, 0.4389], ["Ge", 0.2313, 0.7496, 0.4379], ["Ge", 0.5126, 0.0366, 0.4509], ["Ge", 0.7354, 0.2186, 0.4537], ["Ge", 0.5196, 0.5181, 0.4423], ["Ge", 0.7302, 0.7261, 0.4461], ["Ge", 0.1177, 0.3769, 0.3948], ["Ge", 0.3746, 0.133, 0.4022], ["Ge", 0.1161, 0.8898, 0.3993], ["Ge", 0.378, 0.6299, 0.4002], ["Ge", 0.6377, 0.3713, 0.4051], ["Ge", 0.8708, 0.122, 0.4038], ["Ge", 0.6173, 0.8796, 0.4072], ["Ge", 0.8713, 0.6298, 0.399], ["Ge", 0.9903, 0.2462, 0.3552], ["Ge", 0.2544, 0.0046, 0.3562], ["Ge", 0.9996, 0.7538, 0.3554], ["Ge", 0.252, 0.5014, 0.3552], ["Ge", 0.5039, 0.2537, 0.3576], ["Ge", 0.7483, 0.9958, 0.3583], ["Ge", 0.5031, 0.7562, 0.3567], ["Ge", 0.7503, 0.4977, 0.3561], ["Ge", 0.125, 0.125, 0.3115], ["Ge", 0.375, 0.375, 0.3115], ["Ge", 0.125, 0.625, 0.3115], ["Ge", 0.375, 0.875, 0.3115], ["Ge", 0.625, 0.125, 0.3115], ["Ge", 0.875, 0.375, 0.3115], ["Ge", 0.625, 0.625, 0.3115], ["Ge", 0.875, 0.875, 0.3115], ["Ge", 0.0, 0.0, 0.267], ["Ge", 0.25, 0.25, 0.267], ["Ge", 0.0, 0.5, 0.267], ["Ge", 0.25, 0.75, 0.267], ["Ge", 0.5, 0.0, 0.267], ["Ge", 0.75, 0.25, 0.267], ["Ge", 0.5, 0.5, 0.267], ["Ge", 0.75, 0.75, 0.267], ["Ge", 0.125, 0.375, 0.2225], ["Ge", 0.375, 0.125, 0.2225], ["Ge", 0.125, 0.875, 0.2225], ["Ge", 0.375, 0.625, 0.2225], ["Ge", 0.625, 0.375, 0.2225], ["Ge", 0.875, 0.125, 0.2225], ["Ge", 0.625, 0.875, 0.2225], ["Ge", 0.875, 0.625, 0.2225], ["Ge", 0.0, 0.25, 0.178], ["Ge", 0.25, 0.0, 0.178], ["Ge", 0.0, 0.75, 0.178], ["Ge", 0.25, 0.5, 0.178], ["Ge", 0.5, 0.25, 0.178], ["Ge", 0.75, 0.0, 0.178], ["Ge", 0.5, 0.75, 0.178], ["Ge", 0.75, 0.5, 0.178], ["Ge", 0.125, 0.125, 0.1335], ["Ge", 0.375, 0.375, 0.1335], ["Ge", 0.125, 0.625, 0.1335], ["Ge", 0.375, 0.875, 0.1335], ["Ge", 0.625, 0.125, 0.1335], ["Ge", 0.875, 0.375, 0.1335], ["Ge", 0.625, 0.625, 0.1335], ["Ge", 0.875, 0.875, 0.1335], ["Ge", 0.0022, 0.9954, 0.089], ["Ge", 0.2575, 0.2421, 0.0906], ["Ge", 0.9988, 0.5024, 0.0879], ["Ge", 0.2443, 0.7518, 0.0864], ["Ge", 0.5005, 0.9984, 0.0892], ["Ge", 0.7534, 0.2477, 0.0887], ["Ge", 0.5003, 0.499, 0.0879], ["Ge", 0.7549, 0.747, 0.0878], ["Ge", 0.128, 0.3669, 0.0507], ["Ge", 0.3733, 0.113, 0.043], ["Ge", 0.1223, 0.8804, 0.0388], ["Ge", 0.3702, 0.6244, 0.0429], ["Ge", 0.6309, 0.3719, 0.044], ["Ge", 0.8838, 0.1248, 0.0454], ["Ge", 0.6303, 0.8795, 0.0456], ["Ge", 0.8727, 0.6208, 0.0385], ["Ge", 0.0274, 0.234, 0.0036], ["Ge", 0.2332, 0.0192, 0.9928], ["Ge", 0.9716, 0.7745, 0.9939], ["Ge", 0.2669, 0.4633, 0.0048], ["Ge", 0.4938, 0.2511, 0.0027], ["Ge", 0.7663, 0.9955, 0.0013], ["Ge", 0.5175, 0.7399, 0.0046], ["Ge", 0.7283, 0.5073, 0.9952], ["Y", 0.0329, 0.4328, 0.9193], ["O", 0.6867, 0.2594, 0.8841], ["O", 0.9839, 0.5024, 0.6253], ["Al", 0.7381, 0.1734, 0.8297], ["Al", 0.6532, 0.9526, 0.843], ["O", 0.4668, 0.4717, 0.4915], ["Al", 0.9142, 0.3859, 0.8178], ["Al", 0.0106, 0.6121, 0.6626], ["N", 0.1454, 0.6482, 0.691], ["Al", 0.1712, 0.0352, 0.6014], ["O", 0.2629, 0.9951, 0.5576], ["Y", 0.084, 0.3351, 0.621], ["N", 0.5717, 0.8205, 0.6354], ["O", 0.1717, 0.9586, 0.6488], ["Al", 0.6824, 0.8727, 0.6725], ["Y", 0.8496, 0.0707, 0.5522], ["O", 0.7924, 0.7634, 0.4942], ["N", 0.0161, 0.9496, 0.8024], ["Y", 0.195, 0.2025, 0.5352], ["O", 0.0634, 0.4148, 0.8097], ["O", 0.3577, 0.3135, 0.5505], ["O", 0.6927, 0.938, 0.7227], ["O", 0.8789, 0.2341, 0.8152], ["Al", 0.6377, 0.1415, 0.9182], ["O", 0.4966, 0.1819, 0.6186], ["Y", 0.1061, 0.5218, 0.752], ["O", 0.1134, 0.5751, 0.8829], ["N", 0.2832, 0.9607, 0.9445], ["Al", 0.3398, 0.8959, 0.5252], ["Y", 0.4239, 0.5833, 0.7492], ["Y", 0.7417, 0.6476, 0.8217], ["O", 0.3785, 0.3549, 0.9885], ["O", 0.1256, 0.6342, 0.4568], ["N", 0.735, 0.4877, 0.9408], ["Al", 0.4834, 0.7575, 0.8195], ["Y", 0.2243, 0.8799, 0.8007], ["O", 0.0347, 0.3041, 0.5511], ["O", 0.0182, 0.717, 0.5309], ["Y", 0.3289, 0.3207, 0.9191], ["O", 0.2482, 0.3372, 0.4813], ["O", 0.6305, 0.6135, 0.4674], ["Y", 0.5085, 0.3704, 0.8368], ["Y", 0.3863, 0.8397, 0.6553], ["Y", 0.8959, 0.6192, 0.5784], ["Al", 0.106, 0.778, 0.7222], ["Al", 0.2715, 0.5992, 0.6576], ["O", 0.4803, 0.4211, 0.6886], ["O", 0.5774, 0.0286, 0.8866], ["O", 0.9515, 0.2364, 0.6568], ["N", 0.2622, 0.5697, 0.534], ["O", 0.4311, 0.9976, 0.4976], ["O", 0.7075, 0.0364, 0.7996], ["O", 0.1543, 0.3188, 0.8887], ["Y", 0.0102, 0.1032, 0.8431], ["O", 0.8167, 0.4407, 0.5522], ["O", 0.6508, 0.4284, 0.6203], ["O", 0.1747, 0.196, 0.8189], ["O", 0.4106, 0.656, 0.6844], ["Al", 0.85, 0.7405, 0.7211], ["Y", 0.8574, 0.9063, 0.9031], ["O", 0.5842, 0.1731, 0.7008], ["Al", 0.1546, 0.6653, 0.5127], ["Y", 0.6381, 0.8363, 0.5722], ["Al", 0.9704, 0.7974, 0.8043], ["O", 0.9636, 0.8468, 0.7096], ["O", 0.6538, 0.5042, 0.8622], ["O", 0.206, 0.4676, 0.9546], ["Al", 0.3098, 0.1242, 0.8287], ["O", 0.7861, 0.2104, 0.5938], ["Al", 0.4561, 0.1399, 0.6704], ["N", 0.4205, 0.9978, 0.6936], ["O", 0.4596, 0.721, 0.8731], ["O", 0.8501, 0.8676, 0.5666], ["O", 0.7905, 0.9753, 0.649], ["Y", 0.5378, 0.0235, 0.7511], ["Al", 0.3283, 0.3795, 0.6933], ["Y", 0.6165, 0.524, 0.5392], ["O", 0.3328, 0.2243, 0.6915], ["O", 0.8582, 0.8808, 0.9778], ["O", 0.4753, 0.5566, 0.5844], ["O", 0.3889, 0.2251, 0.8604], ["O", 0.5105, 0.4423, 0.7769], ["N", 0.6095, 0.1433, 0.4746], ["Y", 0.6133, 0.3374, 0.7353], ["O", 0.0843, 0.7176, 0.7764], ["Al", 0.9194, 0.3591, 0.5206], ["Al", 0.7259, 0.345, 0.5838], ["O", 0.4273, 0.4796, 0.9017], ["Y", 0.4379, 0.9045, 0.9032], ["Y", 0.5674, 0.6013, 0.9181], ["O", 0.3018, 0.442, 0.8299], ["Al", 0.3287, 0.4331, 0.5151], ["O", 0.7208, 0.4688, 0.7057], ["O", 0.8153, 0.1894, 0.7242], ["O", 0.0414, 0.1148, 0.7283], ["Y", 0.9673, 0.9076, 0.6347], ["Y", 0.4413, 0.3734, 0.6119], ["Al", 0.9606, 0.2353, 0.7112], ["O", 0.286, 0.7008, 0.6152], ["O", 0.5221, 0.2085, 0.9496], ["O", 0.1987, 0.1859, 0.6034], ["O", 0.6034, 0.6121, 0.9907], ["N", 0.2634, 0.4393, 0.6449], ["O", 0.6248, 0.2495, 0.8014], ["O", 0.7109, 0.8184, 0.864], ["O", 0.6606, 0.0216, 0.5557], ["O", 0.5793, 0.6755, 0.7898], ["O", 0.0219, 0.0283, 0.5841], ["Al", 0.8526, 0.4767, 0.7305], ["Y", 0.2957, 0.6025, 0.8644], ["O", 0.2411, 0.7999, 0.4928], ["O", 0.9583, 0.315, 0.9652], ["Y", 0.5309, 0.1537, 0.5469], ["O", 0.1865, 0.795, 0.8783], ["O", 0.2743, 0.9961, 0.8593], ["O", 0.9515, 0.7235, 0.6315], ["O", 0.1423, 0.1468, 0.98], ["O", 0.9662, 0.4706, 0.4869], ["O", 0.5142, 0.9069, 0.819], ["Al", 0.1824, 0.3448, 0.8343], ["O", 0.8397, 0.7616, 0.7759], ["O", 0.8347, 0.2408, 0.4981], ["O", 0.4297, 0.7884, 0.5498], ["O", 0.5025, 0.7815, 0.9517], ["O", 0.2176, 0.8752, 0.7333], ["Al", 0.359, 0.6537, 0.5699], ["O", 0.7068, 0.6506, 0.5808], ["O", 0.8072, 0.0587, 0.8674], ["O", 0.3374, 0.052, 0.7805], ["O", 0.9398, 0.7464, 0.8561], ["O", 0.2749, 0.4574, 0.7376], ["O", 0.8354, 0.489, 0.7863], ["O", 0.7344, 0.7281, 0.6866], ["O", 0.9976, 0.7384, 0.9404], ["O", 0.9261, 0.6046, 0.7127], ["O", 0.6048, 0.3305, 0.5489], ["Al", 0.181, 0.9415, 0.9007], ["Al", 0.0575, 0.7131, 0.8899], ["Y", 0.6118, 0.5996, 0.6515], ["Y", 0.753, 0.1606, 0.6591], ["Y", 0.8699, 0.0109, 0.7509], ["O", 0.0353, 0.9875, 0.8991], ["O", 0.9489, 0.9644, 0.4936], ["O", 0.9787, 0.3844, 0.7269], ["O", 0.7292, 0.0555, 0.9521], ["Al", 0.7455, 0.4058, 0.893], ["N", 0.1293, 0.1316, 0.4694], ["Al", 0.9151, 0.8295, 0.5187], ["O", 0.8864, 0.4176, 0.8712], ["O", 0.3416, 0.7108, 0.8013], ["Y", 0.2306, 0.0592, 0.7127]]}, "definitions": "The barrier for holes is the channel's valence edge less the insulator's, and that for electrons is the insulator's conduction edge less the channel's. By our own rule, the glass's valence edge passes over one filled level for every 20 anions, which in oxides usually puts it 0.2 to 0.7 eV under the highest, and with nitrogen can put it further. Its conduction edge passes over up to as many empty levels that are spread over fewer than ten atoms.", "run_times": ["r²SCAN and HSE06 on the channel's crystal in our DFT code (8 atoms): 44 s on 16 vCPUs (Intel Xeon).", "melt, quench and vibrations of the glass with PET-MAD, 6 runs (112 atoms): 2,210 to 2,856 s each on 4 vCPUs (AMD EPYC).", "r²SCAN relaxation of the glass in our DFT code, 6 runs (112 atoms): 178 to 834 s each on 16 vCPUs (AMD EPYC, Intel Xeon).", "levels of the glass in our DFT code, once with HSE06 and twice with dielectric-dependent PBE0, 6 runs (112 atoms): 197 to 397 s each on 16 vCPUs (AMD EPYC, Intel Xeon).", "melt and quench of the insulator on the channel with PET-MAD, 10 runs (239 atoms): 533 to 1,146 s each on 16 vCPUs (AMD EPYC, Intel Xeon).", "r²SCAN relaxation of the stack in our DFT code, 10 runs (239 atoms): 267 to 587 s each on 16 vCPUs (AMD EPYC, Intel Xeon)."]}